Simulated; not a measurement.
{"property": "adsorption energy", "adsorbate": "BF3", "adsorbate_name": "boron trifluoride", "adsorbate_formula": "BF3", "surface": "dried amorphous SiO₂, with strained, exposed Si and 1.4 free OH per nm²", "series": ["Adsorption of the compounds MF3 on dried amorphous SiO₂, with strained, exposed Si and 1.4 free OH per nm², changing the central atom M", "Adsorption of BF3 on amorphous SiO₂, changing how the surface is ended"], "definition": "The energy of the slab with one adsorbate, less those of the relaxed clean slab and the free adsorbate, so that a negative one means binding. It has no zero-point, thermal or spin–orbit term.", "method": "Plane-wave PAW DFT, with a dipole correction and Gaussian smearing of 0.01 eV, extrapolated to none. r²SCAN+rVV10 relaxed the slabs at a cutoff of 570 eV with the Γ point. rev-vdW-DF2, RPBE-D3, HSE06-D3 and ωB97M-V are self-consistent single points on those structures, at 510 eV (570 for ωB97M-V). D3 is the dftd3 library's, with zero damping for RPBE and Becke–Johnson damping for HSE06. The free adsorbate is in a box, at Γ. The DFT code's cutoffs are the middle of a smooth edge, and its single points have its search for lower electronic states. The slab's runs have no spin, and that with the adsorbate was tested for a magnetic state.", "slab": "The slab was cut from a glass that the learned potential PET-MAD-S 1.6 quenched from the melt, and that r²SCAN+rVV10 relaxed to zero stress. Its lower part is held, and the cut bonds there are capped with H or OH. That potential chose which silanols to condense, and annealed the top, and r²SCAN+rVV10 then chose among several forms. Its cell has 58 O, 29 Si and 8 H, and one adsorbate on one side, which is 0.69 per nm².", "search": "The learned potential PET-MAD with D3 and another learned potential proposed poses from 208 starts and 48 further moves. DFT took a few steps in 13 trials, and went on to relax 6. The search was for the whole molecule, and didn't look for its reactions, whose products may lie much lower. Starts were put in contact, so a barrier may lie between the gas and a structure here.", "known_errors": "Against 14 measured energies of small molecules on hydroxylated silica, r²SCAN+rVV10 failed our check. It missed them by 0.51 eV on average (95% of their mean), mostly binding too strongly, and changes between like cases by 0.30 eV (326%). The other methods' errors in the energies were 83% in rev-vdW-DF2, 78% in RPBE-D3, 101% in HSE06-D3 and 93% in ωB97M-V. All but one of those cases set a powder against the best site of a small patch of glass, which has deep hollows and strained Si. They leave out additions across a Si–O bond, by a rule made after the first results. On quartz, the one crystal, r²SCAN+rVV10's error was 5%. None of those adsorbates had B or F. In 76 adsorptions of molecules on silicon and, less often, its oxide and nitride, mostly weak ones, the mean differences from our values corrected to CCSD(T) were 8% (0.05 eV) for r²SCAN+rVV10, 10% for rev-vdW-DF2, 12% for ωB97M-V, 15% for RPBE-D3 and 17% for HSE06-D3. In 70 random cases, two searches that were at least as thorough as this one differed by over 0.05 eV in five (by up to 1.2 eV, or about 50%), and in a sixth only one of them found a minimum with the molecule whole. So a lower structure is missed in a few per cent or more. In 25 cases, 1.3 to 2 times the area moved the energy by 0.02 eV on average (1%), and 0.19 at most. In 27 cases on nine crystalline faces, a slab half as thick again moved it by 0.01 eV on average (1%) and 0.08 at most, but on rutile TiO₂(110) the thickness moved it by up to 0.3 eV (12%). ", "notes": ["This is one patch of 1.5 nm² of one glass, whose sites differ from each other and from other patches'. It has strained small rings, and hollows about 5 Å deep. Its two silanols are a vicinal pair, with no hydrogen bond. One top Si is strongly flattened, and may be unusually reactive.", "The energies here count from a higher, metastable form."], "adsorption_energy_eV": {"r²SCAN+rVV10": -0.79, "rev-vdW-DF2": -0.59, "RPBE-D3": -0.34, "HSE06-D3": -0.68, "ωB97M-V": -0.75}, "lower_product_from_another_start": {"about": "So in r²SCAN+rVV10 the whole adsorbate is at best metastable. The barrier to this wasn't calculated and may be high, and other products may lie lower.", "binding": "It is split into BF2 (bonded to the surface's O) and F (bonded to the surface's Si). Within the adsorbate 1 B–F bond opened. Within the slab 1 Si–O bond opened."}, "log10_of_the_desorption_rate_per_s": {"about": "Only an estimate, which takes the binding energy for the barrier. Its prefactor of 1e16 per second is assumed, and could be off by two or three powers of ten. Each 0.1 eV of error in the energy is about another, and r²SCAN+rVV10 mostly binds too strongly, so the true rate is probably higher, and may lie outside the range. A reaction may come first.", "150 °C": {"r²SCAN+rVV10": 7, "range_over_the_functionals": [7, 12]}, "300 °C": {"r²SCAN+rVV10": 9, "range_over_the_functionals": [9, 13]}}, "in_r²SCAN+rVV10": {"geometry": {"about": "A bond here is a distance within 0.4 Å of the sum of two covalent radii, or 0.3 Å with H.", "binding": "Its B is bonded to 1 O of the surface. It accepts 1 hydrogen bond. Within the slab 1 Si–O bond formed.", "bonds_to_the_surface": {"adsorbate B (which had bonds to 3 F) to surface O (which had bonds to 2 Si)": {"ang": [1.58], "bond_index_ICOBI": [0.61]}}, "hydrogen_bonds_ang": [{"surface O–H···F": 1.93}], "height_of_its_lowest_F_over_the_outermost_O_ang": -0.32, "its_most_changed_bonds_free_and_adsorbed_ang": {"B–F": [[1.311, 1.384], [1.311, 1.374], [1.311, 1.371]]}, "angles_free_and_adsorbed_deg": {"at its bonded B": [[120.0, 120.0, 120.0], [112.6, 113.1, 113.6]]}, "largest_move_in_the_slab_but_for_H_ang": {"O": 0.46}, "shortest_distance_to_its_periodic_images_ang": 9.85}, "parts_of_the_energy_eV": {"straining_the_slab": 0.49, "straining_the_adsorbate": 1.2, "joining_the_two_in_those_shapes": -2.48}, "rVV10's_term_within_the_whole_eV": -0.24, "bader_charges_e": {"net_on_the_adsorbate's_atoms": -0.07, "at_its_closest_bonds_before_and_after": {"adsorbate B (which had bonds to 3 F)": [2.51, 2.51], "surface O (which had bonds to 2 Si)": [-1.66, -1.65]}}, "dipole_of_the_free_adsorbate_debye": 0.0, "shift_of_the_vacuum_level_on_adsorption_eV": 0.86, "vibrations": {"about": "Harmonic and unscaled. The slab is fixed but for atoms bonded to the adsorbate (unless 6.5 or more times as heavy as their partner), so some modes are partly the slab's. The zero-point change is with all of it fixed. The adsorbed list has only modes with over 12% of their kinetic energy on the adsorbate. Modes against the surface are rough, and those under 100 cm⁻¹ aren't listed.", "free_per_cm": [1465, 1461, 886, 684, 477, 476], "adsorbed_per_cm": [1203, 1150, 876, 747, 660, 576, 537, 444, 420, 238, 236, 152, 111], "change_of_zero_point_energy_on_adsorption_eV": 0.02}, "other_relaxed_structures": [{"binding": "Its B is bonded to 1 O of the surface. It accepts 1 hydrogen bond. Within the slab 1 Si–O bond formed.", "closest_bonds": ["adsorbate B (which had bonds to 3 F) to surface O (which had bonds to 2 Si), 1.56 Å"], "energy_from_the_same_zero_eV": -0.76}, {"binding": "No atom of it is within bonding distance of the surface. It accepts 1 hydrogen bond.", "energy_from_the_same_zero_eV": -0.36}], "structure": {"about": "In Å, from the slab's nearest atom, with z along the outward normal.", "cell_ang": [[12.048, 0.0, 0.0], [-0.184, 12.041, 0.0], [0.0, 0.0, 27.0]], "adsorbate": ["B 0.39 -0.84 1.29", "F 0.62 -2.14 0.88", "F 1.52 -0.22 1.77", "F -0.69 -0.72 2.12"], "nearest_atoms_of_the_slab": ["O 0.00 0.00 0.00", "H -0.04 -3.93 1.15", "O 2.50 -0.22 -0.71", "Si 1.53 1.10 -0.60", "Si -1.61 0.49 -0.16", "O -2.85 -0.42 0.38", "O -0.29 -4.86 1.11", "O 0.90 2.28 0.37", "O 0.46 -1.27 -2.38", "O -1.64 2.04 0.40", "O -1.09 -3.68 -1.94", "Si 0.63 -5.88 0.29", "O 2.21 -5.57 0.59"]}}, "orbital_levels_from_the_vacuum_eV": {"about": "A thin slab's edges differ from a thick crystal's, and may be those of either face. An empty level within 1.2 eV of the vacuum is left out.", "r²SCAN+rVV10": {"clean_slab_over_the_whole_zone": {"highest_filled": -8.0, "lowest_empty": -2.19}, "free_adsorbate": {"highest_filled": -10.54}, "with_the_adsorbate_on_the_mesh": {"highest_filled": -8.63, "lowest_empty": -2.79, "shares_of_those_on_the_adsorbate": [0.01, 0.02]}}, "HSE06": {"clean_slab_over_the_whole_zone": {"highest_filled": -8.93, "lowest_empty": -2.01}, "free_adsorbate": {"highest_filled": -11.84}, "with_the_adsorbate_on_the_mesh": {"highest_filled": -9.58, "lowest_empty": -2.57, "shares_of_those_on_the_adsorbate": [0.01, 0.02]}}}, "runs_below": "They are those on the slab with its adsorbate, and any that ran out of memory. The references' had like inputs, and are left out with their warnings. The first steps were stopped after six on purpose, which the DFT code can call a failure.", "run_times": ["relaxations with a learned potential, and not DFT (99 atoms): 11 s on one shared H100.", "search for poses with the learned potential PET-MAD-S 1.6.0 and D3 (99 atoms): 985 s on 16 vCPUs (Intel Xeon).", "r²SCAN+rVV10 first steps from several poses in the DFT code, 4 runs (99 atoms): 155 to 194 s each on 8 vCPUs (AMD EPYC, Intel Xeon).", "r²SCAN+rVV10 relaxation, 2 runs (99 atoms): 22 to 83 s each on 8 vCPUs (AMD EPYC, Intel Xeon).", "r²SCAN+rVV10 forces at displaced structures, for vibrations, in the DFT code (99 atoms): 695 s on 8 vCPUs (AMD EPYC).", "r²SCAN+rVV10 single point, 4 runs (99 atoms): 107 to 188 s each on 8 vCPUs (AMD EPYC, Intel Xeon).", "rev-vdW-DF2 and RPBE single points, 2 runs (99 atoms): 29 to 107 s each on 8 vCPUs (AMD EPYC, Intel Xeon).", "HSE06 single point, 2 runs (99 atoms): 186 to 348 s each on 8 vCPUs (AMD EPYC, Intel Xeon).", "ωB97M-V single point, 2 runs (99 atoms): 484 to 618 s each on 8 vCPUs (AMD EPYC)."]}